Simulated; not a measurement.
{"formula": "Yb2MgSi2", "space_group": "P4/mbm", "property": "orbital make-up of the electronic states", "method": {"name": "r²SCAN, with Löwdin's projections of the states", "program": "our DFT code", "known_error": "In our tests on 61 crystals, our DFT code and VASP agreed within 0.05 eV on a centre and 1 point on a share nine times in ten, but another choice of orbitals often changes a share by 10 to 60% of itself, and typically moves a centre by 0.1 eV, or by 0.3 for an early metal's d and 0.7 for a metal's p."}, "notes": ["Our DFT code projects the states on free atoms' orbitals, made orthogonal by Löwdin's method, and our own script averages over energy, so counts and shares are approximate.", "A shell's centre is the mean energy of the middle 80% of its filled states, over all its element's atoms, and its marks are the means around their 10% and 90% points. Its count includes its share of the bonds, so a formally empty shell has one too.", "Energies are from the Fermi level, and states are counted down to −12 eV, or −17 for Yb 5d and Si 3p. A shell may have gaps between its marks, so its centre is a mean and needn't be a level. Weight in a distant band can pull a mark far out, and the centre too.", "Densities of states are of both spins, and are converged to about 5%, except beside narrow peaks and in dips. Those at the Fermi level are averaged over about 0.1 eV, so beside a steep edge they take in its tail.", "The rest of the states lies in shells that aren't named, such as most elements' outer s, or in no orbital, as between the atoms. Most metals' empty p shells aren't projected on, so their neighbours' counts and shares take in part of that weight.", "The d shell of Yb is wide enough to take in part of the neighbours' states, so its weight in the filled states and at the Fermi level can be too high.", "These states are calculated without spin–orbit coupling, which would split Yb 4f.", "The remaining notes are on the crystal's structure and ground state.", "r²SCAN binds trivalent Yb too weakly, by about 0.6 eV for each Yb atom beyond its usual error, and divalent YbCl₂ by 0.4, in our tests against measurement. It also puts Yb's filled 4f levels too high, which narrows the gap of a compound of divalent Yb or closes it."], "caution": "The crystal's structure or ground state is in some doubt; see the notes after the results.", "values": {"filled_shells": {"Yb 5d": {"electrons_per_atom": 2.2, "centre_eV": -2.65, "lower_mark_eV": -7.8, "upper_mark_eV": -0.3}, "Yb 4f": {"electrons_per_atom": 13.6, "centre_eV": -0.7, "lower_mark_eV": -1.0, "upper_mark_eV": -0.3}, "Si 3p": {"electrons_per_atom": 3.1, "centre_eV": -2.42, "lower_mark_eV": -5.1, "upper_mark_eV": -0.8}}, "states_at_the_fermi_level_per_eV_per_atom": 1.47, "mean_states_per_eV_per_atom_in_ranges_from_the_fermi_level": {"−1.5 to 0 eV": 4.07, "−0.3 to 0 eV": 1.59, "0 to 0.3 eV": 0.84, "0 to 1.5 eV": 0.38}, "shares_at_the_fermi_level_percent": {"Yb 4f": 72, "Yb 5d": 17, "Si 3p": 8, "the rest": 4}, "states_at_the_fermi_level_per_eV_per_atom_of_its_element": {"Yb 5d": 0.63, "Yb 4f": 2.63, "Si 3p": 0.28}}, "structure": {"cell": {"a": 7.148, "c": 4.251}, "sites": [["Yb", "4g", 0.1761, 0.6761, 0], ["Mg", "2b", 0, 0, 0.5], ["Si", "4h", 0.383, 0.883, 0.5]], "relaxed_in": "r²SCAN", "starting_structure": "a calculated one from the Materials Project"}, "ground_state": {"method": "r²SCAN", "program": "our DFT code", "energy_above_hull_meV_per_atom": 17, "magnetic_order": "antiferromagnetic"}, "notes_on_the_results": {"notes": ["Within 1.5 eV of the Fermi level the density of states, per eV and atom and averaged over about 0.1 eV, is highest (14.90) at −0.80 eV. It stays above half of that from −0.88 to −0.68 eV. Within 1.5 eV of the Fermi level it is lowest (0.22) at +0.75 eV.", "The remaining notes are on the crystal's structure and ground state.", "DFT often gives a metal weak moments that the real one lacks, so this one's may not be real.", "Spin–orbit coupling takes the ground state's density of states at the Fermi level from 1.47 to 2.13 per eV per atom. So large a change may come from a sharp peak, and is then unreliable.", "Spin–orbit coupling takes the ground state's largest spin moment from 0.32 to 0.21 μB."]}, "run_times": {"this_property": ["Our DFT code, r²SCAN single point with density of states (10 atoms, 200 k-points, 1,296-point k-mesh for the density of states, spin-polarised): 2.4 min on 16 vCPUs (AMD EPYC)."]}}